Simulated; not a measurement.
{"formula": "C20H12MnN2O4", "space_group": "C2/c", "property": "orbital make-up of the electronic states", "method": {"name": "r²SCAN+rVV10, with Löwdin's projections of the states", "program": "our DFT code", "known_error": "In our tests on 61 crystals, our DFT code and VASP agreed within 0.05 eV on a centre and 1 point on a share nine times in ten, but another choice of orbitals often changes a share by 10 to 60% of itself, and typically moves a centre by 0.1 eV, or by 0.3 for an early metal's d and 0.7 for a metal's p."}, "notes": ["Our DFT code projects the states on free atoms' orbitals, made orthogonal by Löwdin's method, and our own script averages over energy, so counts and shares are approximate.", "The remaining notes are on the crystal's structure and ground state.", "Without a U, the gap in r²SCAN+rVV10 of a compound with moments on an open d shell can be several times too narrow.", "r²SCAN+rVV10 can choose the wrong magnetic order, or give one to a crystal that really has none."], "caution": "The crystal's structure or ground state is in some doubt; see the notes after the results.", "values": {"filled_shells": null, "shares_of_the_band_edges_percent": null}, "structure": {"cell": {"a": 17.295, "b": 10.152, "c": 9.158, "beta": 96.09}, "sites": [["N", "8f", 0.057, 0.2344, 0.3645], ["H", "8f", 0.0571, 0.3132, 0.8402], ["H", "8f", 0.1335, 0.1393, 0.515], ["H", "8f", 0.1566, 0.4398, 1.0037], ["H", "8f", 0.1833, 0.1549, 0.7709], ["H", "8f", 0.2037, 0.3432, 0.6041], ["H", "8f", 0.1937, 0.2115, 0.2335], ["Mn", "4e", 0, 0.0491, 0.25], ["C", "8f", 0.0317, 0.3515, 0.3076], ["C", "8f", 0.0317, 0.4059, 0.8006], ["C", "8f", 0.0646, 0.4733, 0.3574], ["C", "8f", 0.1084, 0.0996, 1.0057], ["C", "8f", 0.1163, 0.2344, 0.4687], ["C", "8f", 0.129, 0.4691, 0.4646], ["C", "8f", 0.155, 0.3493, 0.5198], ["C", "8f", 0.182, 0.1765, 1.0025], ["C", "8f", 0.2131, 0.1978, 0.8698], ["C", "8f", 0.2195, 0.2288, 0.1323], ["O", "8f", 0.0652, 0.0876, 0.8869], ["O", "8f", 0.0959, 0.0519, 0.1283]], "relaxed_in": "r²SCAN+rVV10", "starting_structure": "a measured one from the Crystallography Open Database"}, "ground_state": {"method": "r²SCAN+rVV10", "program": "our DFT code", "energy_above_hull_meV_per_atom": 189, "magnetic_order": "antiferromagnetic"}, "notes_on_the_results": {"notes": ["A run for this analysis departs from the ground state's: the energy differs by over 25 meV per atom, a moment differs by 3.09 μB and the gap between the same k-points is 0.72 eV in place of 1.06. So one of the two isn't converged, or they are in different states. For that reason its figures, which follow, don't count as the crystal's values. Filled states per atom, of the shells that this analysis covers, with their centre, and in brackets their mean energies around the 10% and the 90% mark: N 2p, 3.2 electrons at −5.94 eV (−9.42 to −3.59); H 1s, 0.6 electrons at −7.47 eV (−10.39 to −4.96); Mn 3d, 5.3 electrons at −1.45 eV (−4.76 to −0.05); C 2p, 2.4 electrons at −6.51 eV (−9.88 to −3.14); O 2p, 4.7 electrons at −5.22 eV (−9.08 to −2.77). Energies are from the valence-band top, and states are counted down to −12 eV. A shell may have gaps between its marks, and a little weight in a distant band can pull either one far out.", "A run for this analysis departs from the ground state's: the energy differs by over 25 meV per atom, a moment differs by 3.09 μB and the gap between the same k-points is 0.72 eV in place of 1.06. So one of the two isn't converged, or they are in different states. For that reason its figures, which follow, don't count as the crystal's values. States within 0.3 eV of the valence-band top: 78% Mn 3d, 12% C 2p, 6% O 2p and 2% N 2p. The highest filled state itself is 78% Mn 3d, 13% C 2p, 6% O 2p and 2% N 2p. States within 0.3 eV of the conduction-band bottom: 65% C 2p, 14% N 2p, 13% Mn 3d, 4% O 2p and 4% in other orbitals. The lowest empty state itself is 63% C 2p, 24% N 2p, 8% Mn 3d, 1% O 2p and 4% in other orbitals. The analysis covers only N 2p, H 1s, Mn 3d, C 2p and O 2p, so any other shell, such as the s of Mn, counts among the other orbitals, however large its part.", "The remaining notes are on the crystal's structure and ground state.", "Its volume ends 6% smaller than in the measured structure from which it began."]}, "run_times": {"this_property": ["Our DFT code, r²SCAN+rVV10 single point with density of states, 2 runs (78 atoms, 294-point k-mesh for the density of states, spin-polarised): 26 min (3×3×3 k-mesh) and 35 min (4×4×4 k-mesh) on 16 vCPUs (AMD EPYC)."]}}